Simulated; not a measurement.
{"film": "amorphous SiOₓ with x = 1.5", "gas": "H₂O", "bond": "Si–Si", "reaction": "Si–Si + H₂O → Si–OH + H–Si", "method": "Plane-wave PAW DFT in VASP 6.6.1, at Γ, in fixed periodic cells with one molecule and no spin. The learned potential PET-MAD, with D3(BJ), proposed paths from each bond's roomiest sides, chose the bonds that DFT repeats, and chose the optimiser's steps. r²SCAN+rVV10 converged every minimum and saddle on its own forces at 400 eV, and relaxed down both sides of each saddle. Vibrations, and the energies that an outcome or a doubt quotes, are also at those settings. The other energies are single points at those structures, at 600 eV and with harder PAW datasets for most non-metals, in r²SCAN+rVV10, r²SCAN, rev-vdW-DF2 and PBE0-D3(BJ), of which the last three may prefer other structures. The top and the products were also tried as a triplet and with opposed spins, in r²SCAN+rVV10.", "cells": "The film is modelled by 5 periodic cells, with no surface, which were chosen from 12 for a low energy and a wide gap. Each was built from chosen groups, with no dangling bond, by Wooten, Winer and Weaire's bond switching on our own rough springs, at a chosen 2.2 g/cm³, so its chemistry is assumed, and a deposited film has more defects. The learned potential PET-MAD-S 1.6 then relaxed each, with or without a brief anneal, and kept whichever of 60 or more local disturbances lowered it, and r²SCAN+rVV10 relaxed it to zero stress. This record uses 3 of them, with their atoms relaxed again in VASP.", "atoms_in_a_cell": {"Si": 44, "O": 66}, "check_against_measurements": "These reactions missed our check against the literature, which is thin, and covers only H₂O and H₂ at Si–O, Ge–O, Si–Si and Si–N. With zero-point energies, r²SCAN+rVV10's lowest energies of reaction were 0.5 to 1.6 eV under four measured enthalpies, in silica, a sodium silicate and amorphous silicon, with one sign right. That mean error of 1.1 eV, or 530% of their size, misses both our first mark of 35% and the looser 0.3 eV that replaced it. Looking afterwards, we found each measured value between our lowest and typical ones, so these quickly made cells' most strained bonds are probably weaker than those that such measurements see. Only two of three measured orders were right, as H₂ came out harder to free from silicon than from its nitride. Two barriers met their mark of 25% on average, which says little: H₂'s release from silicon was 36% too high, and SiO₂'s typical barrier for H₂O matched a value that a model only extrapolates from the growth of cracks.", "known_errors": "In 14 such reactions of small molecules, all four functionals put the top too low against CCSD(T), by 0.16 to 0.23 eV on average (12 to 18%). So their agreement doesn't bound the error, and a rate may be 10³ to 10⁴ times too high at 25 °C, though tunnelling would raise the true one. Their energies of reaction were 0.03 to 0.05 eV off (4 to 8%). At 26 bonds in films, none of them a sulphide or selenide, our second DFT code agreed in r²SCAN+rVV10 to about 0.01 eV (1 to 2%). So did a 2×2×2 mesh, but for In₂O₃ and silicon's Si–Si, where it was 0.05 to 0.08 eV higher (3 to 13%). The search can miss the molecule's lowest pose near a bond, which leaves a barrier too low. The rest is by the learned potential. In a cell twice as wide, tops moved by 0.05 eV on average (3%) and products by 0.08 eV (13%), mostly down. The choice of random bonds leaves a typical value unsure by about 0.2 eV (11% of a top, and 27% of an energy of reaction), and a lowest value depends on these cells' few most strained bonds. In eight cases of silicon's compounds with no metal, a search with twice the effort moved no lowest or median top or energy of reaction by over 0.07 eV (7% of their mean size).", "definitions": "The molecule H–Y splits across one of the film's bonds M–X, to give M–Y and X–H. Here M is Si, X is Si, and Y is the molecule's O. Energies over the free gas include the strain of making room in a cell of fixed volume, which a surface would spare, and which can outweigh the bonds' own energies in a dense film or for a large molecule. The molecule reacts alone, inside the film. A second molecule, a surface, a charge or a radical can lower the barrier greatly. Other reactions, as where H goes to an atom that isn't bonded to M, weren't searched, and may be easier or end lower. These products too may lie lower once they have moved further apart. The top is the path's highest saddle, and the barrier counts from the lowest minimum found before it, which is usually the intact molecule near the bond or bound to M. Its way through the film to that minimum isn't included, and may be the slower step. The potential also proposed other forms of the molecule and of the products near the path's two ends, and the ways between those and the path weren't followed. The energy of reaction is that of the products' lowest form found. Where the film relaxed lower once the gas was taken away, energies count from that. Rates are for one bond, by harmonic transition-state theory, with no tunnelling or back reaction. Only the molecule, M, X and X's own H vibrate, none more softly than 60 cm⁻¹. A prefactor goes with the barrier as given, and so holds the zero-point term. The rate at 1 bar is the rate once there times the chance that a molecule is there, in equilibrium with an ideal gas, and free energies have each gas at 1 bar. The film needn't last at these temperatures.", "search": "The cells have 132 such bonds, counting each from both ends. The potential searched 24 at random, and 24 more whose tops or products were their cell's lowest in a quicker look at the rest. At the random ones it found a saddle at 15 and products that didn't last at 9. Those counts aren't DFT's. At each bond with a barrier the potential then tried eight more poses of the intact molecule, and any in which the film had moved far or settled was passed over. DFT relaxed the lowest if it looked likely to add at least 0.08 eV and a tenth to the barrier, beyond any lasting change of the film at the path's start. ", "summary_eV": {"the lowest top over the free gas": {"r²SCAN+rVV10": 0.97, "r²SCAN": 1.18, "rev-vdW-DF2": 1.02, "PBE0-D3(BJ)": 1.21}, "the barrier at the bond with the lowest top": {"r²SCAN+rVV10": 1.35, "r²SCAN": 1.35, "rev-vdW-DF2": 1.26, "PBE0-D3(BJ)": 1.46}, "the lowest energy of reaction": {"r²SCAN+rVV10": -1.5, "r²SCAN": -1.3, "rev-vdW-DF2": -1.26, "PBE0-D3(BJ)": -1.29}, "a typical top over the free gas": {"r²SCAN+rVV10": 1.88, "r²SCAN": 2.1, "rev-vdW-DF2": 1.89, "PBE0-D3(BJ)": 2.13, "note": "It's over 2 bonds. The potential found a path of this reaction's own at only 15 of 24 random bonds."}, "a typical barrier": {"r²SCAN+rVV10": 2.44, "r²SCAN": 2.45, "rev-vdW-DF2": 2.32, "PBE0-D3(BJ)": 2.58, "note": "It's over 2 bonds. The potential found a path of this reaction's own at only 15 of 24 random bonds."}, "a typical energy of reaction": {"r²SCAN+rVV10": -0.49, "r²SCAN": -0.28, "rev-vdW-DF2": -0.3, "PBE0-D3(BJ)": -0.32, "note": "It's over 2 bonds. The potential found a path of this reaction's own at only 15 of 24 random bonds."}}, "methods_agree_on": {"the sign of the lowest energy of reaction": true, "the sign of a typical energy of reaction": true, "the order of the bonds' tops": true, "the order of their energies of reaction": true}, "bonds": [{"cell": 1, "atoms_M_and_X": [13, 32], "chosen_for": "a low top", "outcome": "The path has one saddle. The barrier counts from another minimum of the molecule's, which lies 0.38 eV under the path's start.", "over_the_free_gas_and_the_bare_film_eV": {"before the top": {"r²SCAN+rVV10": -0.48, "r²SCAN": -0.27, "rev-vdW-DF2": -0.31, "PBE0-D3(BJ)": -0.38}, "top": {"r²SCAN+rVV10": 1.12, "r²SCAN": 1.35, "rev-vdW-DF2": 1.21, "PBE0-D3(BJ)": 1.29}, "products": {"r²SCAN+rVV10": -0.35, "r²SCAN": -0.14, "rev-vdW-DF2": -0.17, "PBE0-D3(BJ)": -0.21}}, "barrier_eV": {"r²SCAN+rVV10": 1.6, "r²SCAN": 1.61, "rev-vdW-DF2": 1.53, "PBE0-D3(BJ)": 1.67}, "r²SCAN+rVV10": {"zero-point_energies_to_add_eV": {"before the top": 0.11, "top": -0.03, "products": 0.04}, "top's_imaginary_wavenumber_with_the_rest_of_the_film_held_per_cm": 417, "bare_film": {"M's_neighbours_Å": "O 1.64, O 1.64, Si 2.35, Si 2.41", "X's_neighbours_Å": "Si 2.29, Si 2.34, Si 2.35, Si 2.41", "angles_at_X_from_M_degrees": [97, 118, 121], "distances_Å": {"M–X": 2.41}, "Bader_charges": {"M": 1.77, "X": 0.24}, "gap_at_Γ_eV": {"r²SCAN+rVV10": 3.39, "PBE0-D3(BJ)": 5.01}}, "before the top": {"distances_Å": {"M–X": 2.4, "M–Y": 5.71, "Y–H": 0.97, "X–H": 5.61}, "Bader_charges": {"M": 1.75, "X": 0.26, "Y": -1.29, "H": 0.65}, "Y's_neighbours_Å": "H 0.97, H 0.97", "gap_at_Γ_eV": {"r²SCAN+rVV10": 3.35, "PBE0-D3(BJ)": 4.96}}, "top": {"distances_Å": {"M–X": 3.34, "M–Y": 1.76, "Y–H": 1.11, "X–H": 1.85}, "Bader_charges": {"M": 2.26, "X": 0.36, "Y": -1.41, "H": 0.41}, "gap_at_Γ_eV": {"r²SCAN+rVV10": 2.68, "PBE0-D3(BJ)": 4.12}}, "products": {"distances_Å": {"M–X": 3.32, "M–Y": 1.65, "Y–H": 2.29, "X–H": 1.49}, "Bader_charges": {"M": 2.44, "X": 0.9, "Y": -1.47, "H": -0.62}, "Y's_neighbours_Å": "H 0.97, Si 1.65", "gap_at_Γ_eV": {"r²SCAN+rVV10": 3.34, "PBE0-D3(BJ)": 4.95}}, "atoms_about_M_at_the_top_Å": "Si(M) 0.00 0.00 0.00; O 0.82 -0.82 1.16; O 0.59 0.29 -1.51; O(Y) 0.43 1.56 0.71; H(H) -0.61 1.91 0.89; Si -1.90 -1.39 -0.44; H 1.09 2.20 0.33; Si 0.09 1.50 -2.54; Si 0.99 -0.56 2.76; O -0.63 2.68 -1.68; O 0.05 0.67 3.26; Si(X) -2.45 2.12 0.79; Si -2.25 2.90 -1.33; O 2.54 3.15 0.20; O -0.41 3.32 2.98; Si -1.53 3.87 1.88; Si -4.49 1.31 1.33; O -0.62 4.77 0.85", "rates": {"25 °C": {"log10_prefactor_per_s": 14.5, "log10_rate_once_there_per_s": -12.5, "log10_rate_at_1_bar_per_s": -13.4, "its_range_over_the_methods": [-17.2, -13.4], "free_energy_of_reaction_eV": 0.14}, "400 °C": {"log10_prefactor_per_s": 13.1, "log10_rate_once_there_per_s": 1.2, "log10_rate_at_1_bar_per_s": -3.5, "its_range_over_the_methods": [-5.1, -3.5], "free_energy_of_reaction_eV": 0.77}, "900 °C": {"log10_prefactor_per_s": 12.7, "log10_rate_once_there_per_s": 5.8, "log10_rate_at_1_bar_per_s": 0.1, "its_range_over_the_methods": [-0.8, 0.1], "free_energy_of_reaction_eV": 1.57}}}}, {"cell": 2, "atoms_M_and_X": [3, 39], "chosen_for": "being typical", "no_result": "r²SCAN+rVV10 gave no result here. Other bonds reacted."}, {"cell": 2, "atoms_M_and_X": [36, 13], "chosen_for": "being typical", "outcome": "The path has one saddle. The products' lowest form is 0.16 eV under the path's own end.", "over_the_free_gas_and_the_bare_film_eV": {"before the top": {"r²SCAN+rVV10": -0.64, "r²SCAN": -0.45, "rev-vdW-DF2": -0.53, "PBE0-D3(BJ)": -0.55}, "top": {"r²SCAN+rVV10": 1.82, "r²SCAN": 2.04, "rev-vdW-DF2": 1.82, "PBE0-D3(BJ)": 2.05}, "products": {"r²SCAN+rVV10": -0.36, "r²SCAN": -0.15, "rev-vdW-DF2": -0.21, "PBE0-D3(BJ)": -0.2}}, "barrier_eV": {"r²SCAN+rVV10": 2.47, "r²SCAN": 2.48, "rev-vdW-DF2": 2.35, "PBE0-D3(BJ)": 2.59}, "r²SCAN+rVV10": {"zero-point_energies_to_add_eV": {"before the top": 0.08, "top": -0.05, "products": 0.08}, "top's_imaginary_wavenumber_with_the_rest_of_the_film_held_per_cm": 1167, "bare_film": {"M's_neighbours_Å": "O 1.65, Si 2.29, Si 2.29, Si 2.31", "X's_neighbours_Å": "O 1.62, O 1.62, O 1.63, Si 2.31", "angles_at_X_from_M_degrees": [105, 111, 116], "distances_Å": {"M–X": 2.31}, "Bader_charges": {"M": 1.27, "X": 2.32}, "gap_at_Γ_eV": {"r²SCAN+rVV10": 3.02, "PBE0-D3(BJ)": 4.58}}, "before the top": {"distances_Å": {"M–X": 2.3, "M–Y": 3.99, "Y–H": 0.97, "X–H": 4.87}, "Bader_charges": {"M": 1.07, "X": 2.31, "Y": -1.26, "H": 0.63}, "Y's_neighbours_Å": "H 0.97, H 0.97", "gap_at_Γ_eV": {"r²SCAN+rVV10": 3.05, "PBE0-D3(BJ)": 4.61}}, "top": {"distances_Å": {"M–X": 2.65, "M–Y": 1.9, "Y–H": 1.32, "X–H": 1.74}, "Bader_charges": {"M": 1.9, "X": 2.72, "Y": -1.29, "H": -0.3}, "other_bonds_changed": {"made": {"Si(M)–H(H)": 1}}, "gap_at_Γ_eV": {"r²SCAN+rVV10": 2.74, "PBE0-D3(BJ)": 4.29}}, "products": {"distances_Å": {"M–X": 3.05, "M–Y": 1.69, "Y–H": 2.26, "X–H": 1.48}, "Bader_charges": {"M": 1.62, "X": 3.15, "Y": -1.5, "H": -0.68}, "Y's_neighbours_Å": "H 0.98, Si 1.69", "gap_at_Γ_eV": {"r²SCAN+rVV10": 2.91, "PBE0-D3(BJ)": 4.48}}, "atoms_about_M_at_the_top_Å": "Si(M) 0.00 0.00 0.00; O 1.38 0.84 0.36; H(H) -0.90 0.60 -1.29; O(Y) -0.88 1.62 -0.46; Si -1.82 -0.32 1.33; Si 1.09 -2.05 0.21; H -0.36 2.34 -0.86; Si(X) -0.98 -0.80 -2.33; O -3.16 -0.12 0.45; O -2.24 -1.76 -1.98; O 0.10 -1.74 -3.07; O -1.47 0.39 -3.34; O -0.70 2.91 -2.91; Si -1.94 1.95 -3.32; O -3.19 2.17 -2.34", "rates": {"25 °C": {"log10_prefactor_per_s": 14.0, "log10_rate_once_there_per_s": -27.7, "log10_rate_at_1_bar_per_s": -27.7, "its_range_over_the_methods": [-29.8, -25.8], "free_energy_of_reaction_eV": 0.18}, "400 °C": {"log10_prefactor_per_s": 12.7, "log10_rate_once_there_per_s": -5.8, "log10_rate_at_1_bar_per_s": -8.2, "its_range_over_the_methods": [-9.9, -8.2], "free_energy_of_reaction_eV": 0.83}, "900 °C": {"log10_prefactor_per_s": 12.3, "log10_rate_once_there_per_s": 1.7, "log10_rate_at_1_bar_per_s": -2.4, "its_range_over_the_methods": [-3.3, -2.4], "free_energy_of_reaction_eV": 1.67}}}}, {"cell": 3, "atoms_M_and_X": [1, 18], "chosen_for": "a low top and low products", "outcome": "The path has one saddle. The products' lowest form is 0.09 eV under the path's own end.", "over_the_free_gas_and_the_bare_film_eV": {"before the top": {"r²SCAN+rVV10": -0.38, "r²SCAN": -0.17, "rev-vdW-DF2": -0.25, "PBE0-D3(BJ)": -0.25}, "top": {"r²SCAN+rVV10": 0.97, "r²SCAN": 1.18, "rev-vdW-DF2": 1.02, "PBE0-D3(BJ)": 1.21}, "products": {"r²SCAN+rVV10": -1.5, "r²SCAN": -1.3, "rev-vdW-DF2": -1.26, "PBE0-D3(BJ)": -1.29}}, "barrier_eV": {"r²SCAN+rVV10": 1.35, "r²SCAN": 1.35, "rev-vdW-DF2": 1.26, "PBE0-D3(BJ)": 1.46}, "r²SCAN+rVV10": {"zero-point_energies_to_add_eV": {"before the top": 0.1, "top": -0.05, "products": 0.06}, "top's_imaginary_wavenumber_with_the_rest_of_the_film_held_per_cm": 923, "bare_film": {"M's_neighbours_Å": "O 1.64, O 1.65, Si 2.36, Si 2.42", "X's_neighbours_Å": "O 1.64, O 1.64, Si 2.35, Si 2.42", "angles_at_X_from_M_degrees": [102, 111, 117], "distances_Å": {"M–X": 2.42}, "Bader_charges": {"M": 1.64, "X": 1.68}, "gap_at_Γ_eV": {"r²SCAN+rVV10": 3.04, "PBE0-D3(BJ)": 4.65}}, "before the top": {"distances_Å": {"M–X": 2.4, "M–Y": 2.83, "Y–H": 0.97, "X–H": 3.21}, "Bader_charges": {"M": 1.62, "X": 1.76, "Y": -1.25, "H": 0.65}, "Y's_neighbours_Å": "H 0.97, H 0.97", "gap_at_Γ_eV": {"r²SCAN+rVV10": 2.96, "PBE0-D3(BJ)": 4.57}}, "top": {"distances_Å": {"M–X": 2.97, "M–Y": 1.87, "Y–H": 1.14, "X–H": 1.88}, "Bader_charges": {"M": 2.17, "X": 1.62, "Y": -1.33, "H": 0.32}, "gap_at_Γ_eV": {"r²SCAN+rVV10": 2.5, "PBE0-D3(BJ)": 4.01}}, "products": {"distances_Å": {"M–X": 3.57, "M–Y": 1.63, "Y–H": 2.41, "X–H": 1.48}, "Bader_charges": {"M": 2.44, "X": 2.34, "Y": -1.5, "H": -0.67}, "Y's_neighbours_Å": "H 0.97, Si 1.63", "gap_at_Γ_eV": {"r²SCAN+rVV10": 3.22, "PBE0-D3(BJ)": 4.87}}, "atoms_about_M_at_the_top_Å": "Si(M) 0.00 0.00 0.00; O 0.05 -0.64 -1.50; O -0.90 -0.97 0.99; O(Y) 1.59 -0.80 0.54; H(H) 1.94 0.24 0.25; Si -1.59 1.71 -0.52; H 1.91 -1.54 -0.03; Si(X) 2.07 2.12 0.26; O 1.17 3.48 0.08; O 2.54 0.53 3.03; O 3.26 2.30 -0.87; Si 2.98 2.02 2.45; O 3.73 -2.90 0.55", "rates": {"25 °C": {"log10_prefactor_per_s": 14.9, "log10_rate_once_there_per_s": -7.9, "log10_rate_at_1_bar_per_s": -10.4, "its_range_over_the_methods": [-14.4, -10.4], "free_energy_of_reaction_eV": -0.99}, "400 °C": {"log10_prefactor_per_s": 13.5, "log10_rate_once_there_per_s": 3.4, "log10_rate_at_1_bar_per_s": -1.9, "its_range_over_the_methods": [-3.6, -1.9], "free_energy_of_reaction_eV": -0.35}, "900 °C": {"log10_prefactor_per_s": 13.1, "log10_rate_once_there_per_s": 7.3, "log10_rate_at_1_bar_per_s": 1.3, "its_range_over_the_methods": [0.3, 1.3], "free_energy_of_reaction_eV": 0.46}}}}, {"cell": 3, "atoms_M_and_X": [3, 34], "chosen_for": "being typical", "outcome": "The path has 2 saddles.", "over_the_free_gas_and_the_bare_film_eV": {"before the top": {"r²SCAN+rVV10": -0.48, "r²SCAN": -0.25, "rev-vdW-DF2": -0.33, "PBE0-D3(BJ)": -0.35}, "top": {"r²SCAN+rVV10": 1.93, "r²SCAN": 2.16, "rev-vdW-DF2": 1.95, "PBE0-D3(BJ)": 2.22}, "products": {"r²SCAN+rVV10": -0.62, "r²SCAN": -0.42, "rev-vdW-DF2": -0.4, "PBE0-D3(BJ)": -0.44}}, "barrier_eV": {"r²SCAN+rVV10": 2.41, "r²SCAN": 2.41, "rev-vdW-DF2": 2.28, "PBE0-D3(BJ)": 2.57}, "r²SCAN+rVV10": {"zero-point_energies_to_add_eV": {"before the top": 0.1, "top": -0.04, "products": 0.05}, "top's_imaginary_wavenumber_with_the_rest_of_the_film_held_per_cm": 703, "each_step's_start,_saddle_and_end_over_the_path's_start,_at_the_search's_settings,_eV": [[0.0, 2.4, 1.04], [1.04, 1.73, -0.13]], "bare_film": {"M's_neighbours_Å": "O 1.61, O 1.62, O 1.63, Si 2.33", "X's_neighbours_Å": "O 1.67, Si 2.30, Si 2.33, Si 2.34", "angles_at_X_from_M_degrees": [104, 108, 114], "distances_Å": {"M–X": 2.33}, "Bader_charges": {"M": 2.25, "X": 1.04}, "gap_at_Γ_eV": {"r²SCAN+rVV10": 3.04, "PBE0-D3(BJ)": 4.65}}, "before the top": {"distances_Å": {"M–X": 2.32, "M–Y": 2.84, "Y–H": 0.97, "X–H": 3.12}, "Bader_charges": {"M": 2.28, "X": 1.14, "Y": -1.25, "H": 0.63}, "Y's_neighbours_Å": "H 0.97, H 0.97", "gap_at_Γ_eV": {"r²SCAN+rVV10": 3.04, "PBE0-D3(BJ)": 4.65}}, "top": {"distances_Å": {"M–X": 2.33, "M–Y": 1.94, "Y–H": 1.57, "X–H": 1.62}, "Bader_charges": {"M": 2.93, "X": 0.85, "Y": -1.28, "H": -0.65}, "other_bonds_changed": {"made": {"Si–H(H)": 1}}, "gap_at_Γ_eV": {"r²SCAN+rVV10": 2.95, "PBE0-D3(BJ)": 4.54}}, "products": {"distances_Å": {"M–X": 3.79, "M–Y": 1.61, "Y–H": 4.07, "X–H": 1.51}, "Bader_charges": {"M": 3.26, "X": 1.76, "Y": -1.51, "H": -0.66}, "Y's_neighbours_Å": "H 0.98, Si 1.61", "gap_at_Γ_eV": {"r²SCAN+rVV10": 3.09, "PBE0-D3(BJ)": 4.7}}, "atoms_about_M_at_the_top_Å": "Si(M) 0.00 0.00 0.00; O -0.98 -0.14 1.30; O -0.82 0.69 -1.26; O -0.10 -1.60 -0.55; O(Y) 0.50 1.78 0.59; Si(X) 2.32 0.13 -0.01; H(H) 1.75 1.62 -0.33; H 0.05 2.48 0.09; Si -1.88 1.05 1.92; Si -1.60 -0.03 -2.45; O -2.32 2.18 0.82; O 3.26 -0.84 -0.96; O 1.14 1.98 -2.67; Si 2.44 2.14 -1.73; O 2.25 1.47 2.92; Si 3.37 0.75 1.98; Si 3.38 -2.46 -0.75; O 2.46 3.56 -0.95", "rates": {"25 °C": {"log10_prefactor_per_s": 14.5, "log10_rate_once_there_per_s": -26.2, "log10_rate_at_1_bar_per_s": -27.0, "its_range_over_the_methods": [-31.8, -27.0], "free_energy_of_reaction_eV": -0.12}, "400 °C": {"log10_prefactor_per_s": 13.3, "log10_rate_once_there_per_s": -4.8, "log10_rate_at_1_bar_per_s": -9.3, "its_range_over_the_methods": [-11.4, -9.3], "free_energy_of_reaction_eV": 0.52}, "900 °C": {"log10_prefactor_per_s": 12.9, "log10_rate_once_there_per_s": 2.6, "log10_rate_at_1_bar_per_s": -3.0, "its_range_over_the_methods": [-4.2, -3.0], "free_energy_of_reaction_eV": 1.33}}}}, {"cell": 3, "atoms_M_and_X": [28, 13], "chosen_for": "being typical", "no_result": "r²SCAN+rVV10 gave no result here. The products fell back."}], "run_times": ["r²SCAN+rVV10 relaxation of the film alone, in VASP, 3 runs (110 atoms): 192 to 316 s each on 16 vCPUs (AMD EPYC, Intel Xeon).", "a search for the reaction's paths with the learned potential PET-MAD and D3(BJ), 3 runs (113 atoms): 5,461 to 8,857 s each on 8 vCPUs (AMD EPYC).", "r²SCAN+rVV10 search for the saddle and its two sides, in VASP, with the learned potential PET-MAD choosing the steps, 6 runs (113 atoms): 1,889 to 9,836 s each on 16 vCPUs (AMD EPYC, Intel Xeon).", "r²SCAN+rVV10 relaxation of the products, in VASP, with the learned potential PET-MAD choosing the steps, 6 runs (113 atoms): 205 to 455 s each on 16 vCPUs (AMD EPYC, Intel Xeon).", "r²SCAN+rVV10 relaxation of the film once the gas is taken out, in VASP, with the learned potential PET-MAD choosing the steps, 4 runs (110 atoms): 212 to 295 s each on 16 vCPUs (AMD EPYC, Intel Xeon).", "a search for the molecule's other poses with the learned potential PET-MAD and D3(BJ), 4 runs (113 atoms): 85 to 178 s each on 4 vCPUs (AMD EPYC, Intel Xeon).", "single points in r²SCAN+rVV10, then rev-vdW-DF2, then r²SCAN, then PBE0-D3(BJ), in VASP, 16 runs (3 to 113 atoms): 158 to 2,085 s each on 16 vCPUs (AMD EPYC, Intel Xeon).", "r²SCAN+rVV10 vibrations of the reacting atoms, by finite differences, in VASP, 16 runs (110 to 113 atoms): 539 to 2,243 s each on 16 vCPUs (AMD EPYC, Intel Xeon).", "r²SCAN+rVV10 single points with no spin, opposed spins and as a triplet, in VASP, 8 runs (113 atoms): 342 to 1,604 s each on 16 vCPUs (AMD EPYC, Intel Xeon).", "r²SCAN+rVV10 relaxation of the intact molecule, in VASP, with the learned potential PET-MAD choosing the steps (113 atoms): 606 s on 16 vCPUs (AMD EPYC).", "r²SCAN+rVV10 relaxation and vibrations of the free gas, in VASP (3 atoms): 507 s on 16 vCPUs (Intel Xeon)."]}